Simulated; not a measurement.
{"formula": "MnGe", "space_group": "C2/m", "property": "electric field gradients and quadrupole couplings", "method": {"name": "r²SCAN", "program": "dft", "known_error": "In our tests on 74 crystals, none a known magnet or with a U, 83 quadrupole couplings lay typically 10% from the measured ones, but small ones can be far off, and in four salts with nearly degenerate d orbitals Fe's Mössbauer splittings were mostly 1.6 to 3 times too large."}, "notes": ["The gradients are for atoms at rest. Vzz is the tensor's principal value of largest size. A coupling is the size of eQVzz/h, for the isotope's tabulated quadrupole moment Q (Stone, IAEA, INDC(NDS)-0833, 2021). A site's number counts its element's sites in the structure's order.", "The gradients are those of the magnetic state, whose order, uneven filling of the orbitals or slight distortion can give a site a gradient or an asymmetry that the structure's symmetry forbids. Where it makes a site's atoms differ, the largest is given. An NQR line leaves out the hyperfine field of that order, which would split it.", "The remaining notes are on the crystal's structure and ground state.", "r²SCAN can give a metal moments that are too large, or that the real one lacks, and can choose the wrong order.", "r²SCAN's large moments on Mn made several metals' volumes over 5% too large in our tests."], "caution": "Some of these results are doubtful; see the notes after them.", "values": {"sites": {"Mn1": {"Vzz_1e21_V_per_m2": -3.71, "asymmetry": 0.44, "Vzz_axis": "at 47° to its shortest bond (to Ge)", "isotope": "55Mn", "quadrupole_coupling_size_MHz": 29.6, "highest_NQR_line_MHz": 8.58}, "Mn2": {"Vzz_1e21_V_per_m2": -2.71, "asymmetry": 0.57, "Vzz_axis": "at 23° to its shortest bond (to Ge)", "isotope": "55Mn", "quadrupole_coupling_size_MHz": 21.7, "highest_NQR_line_MHz": 6.15}, "Mn3": {"Vzz_1e21_V_per_m2": -3.86, "asymmetry": 0.07, "Vzz_axis": "at 13° to its shortest bond (to Ge)", "isotope": "55Mn", "quadrupole_coupling_size_MHz": 30.8, "highest_NQR_line_MHz": 9.23}, "Ge1": {"Vzz_1e21_V_per_m2": -8.84, "asymmetry": 0.39, "isotope": "73Ge", "quadrupole_coupling_size_MHz": 41.9, "highest_NQR_line_MHz": 6.9}, "Ge2": {"Vzz_1e21_V_per_m2": 5.84, "asymmetry": 0.4, "isotope": "73Ge", "quadrupole_coupling_size_MHz": 27.7, "highest_NQR_line_MHz": 4.55}}}, "structure": {"cell": {"a": 12.15, "b": 3.611, "c": 6.471, "beta": 114.19}, "sites": [["Mn", "2a", 0, 0, 0], ["Mn", "2c", 0, 0, 0.5], ["Mn", "4i", 0.2473, 0, 0.3146], ["Ge", "4i", 0.1763, 0, 0.8889], ["Ge", "4i", 0.413, 0, 0.7055]], "relaxed_in": "r²SCAN", "starting_structure": "a calculated one from the Open Quantum Materials Database"}, "ground_state": {"method": "r²SCAN", "program": "dft", "energy_above_hull_meV_per_atom": 53, "magnetic_order": "antiferromagnetic"}, "notes_on_the_results": {"notes": ["By Löwdin's projections, Mn1's d orbitals hold 5.69 electrons, and dxy + dx²−y² − (dxz + dyz)/2 − dz² is −0.11, with z along the axis of Vzz; Mn2's d orbitals hold 5.55 electrons, and dxy + dx²−y² − (dxz + dyz)/2 − dz² is −0.07, with z along the axis of Vzz; Mn3's d orbitals hold 5.67 electrons, and dxy + dx²−y² − (dxz + dyz)/2 − dz² is −0.10, with z along the axis of Vzz. These counts move charge from anions to cations, so they compare only between sites with like neighbours, and to about 0.03 electron. A positive imbalance makes Vzz more positive, but uneven p orbitals, which aren't counted, often outweigh it.", "At Ge1 and Ge2, a coarser mesh of k-points may change the gradient by up to a quarter, or by 0.04 × 10²¹ V/m² where it is small.", "The remaining notes are on the crystal's structure and ground state.", "The crystal's relaxation moved far from the starting structure.", "Another structure of this formula, one built by analogy with a form of NiGe, in space group P6_3/mmc, lies 22 meV per atom below the crystal."]}, "run_times": {"this_property": ["r²SCAN single point with electric field gradients, 2 runs (16 atoms, spin-polarised): 85 s (336 k-points) and 2.5 min (720 k-points) on 16 vCPUs (AMD EPYC).", "r²SCAN single point (16 atoms, 336 k-points, spin-polarised): 92 s on 16 vCPUs (AMD EPYC).", "Together these used 87 vCPU-minutes."]}}